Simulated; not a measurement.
{"formula": "Ba2Au4SnBi3", "space_group": "P-4m2", "property": "plasma frequency and Fermi velocity", "method": {"name": "r²SCAN+rVV10", "program": "The DFT code and BoltzTraP2 26.3.1", "known_error": "In our tests on 28 metals, its plasma frequencies missed the measured ones by 13% in the median and were mostly too high, most of all in the magnets Fe and FeSn, at 1.7 and 2.6 times the measured."}, "notes": ["BoltzTraP2 interpolated the bands from 8748 irreducible k-points. The sums over the Fermi surface are at 300 K, without spin–orbit coupling. The plasma frequency is Drude's, unscreened. All electrons are taken to have one mean free path λ, which isn't calculated. Correlations that make electrons heavier are left out."], "structure": {"cell": {"a": 4.998, "c": 11.168}, "sites": [["Ba", "2g", 0, 0.5, 0.2387], ["Au", "1a", 0, 0, 0], ["Au", "1b", 0.5, 0.5, 0], ["Au", "2g", 0, 0.5, 0.6221], ["Sn", "1c", 0.5, 0.5, 0.5], ["Bi", "1d", 0, 0, 0.5], ["Bi", "2g", 0, 0.5, 0.8719]], "relaxed_in": "r²SCAN+rVV10", "starting_structure": "a calculated one from the Alexandria database"}, "values": {"plasma_frequency_eV": 3.4, "rms_fermi_velocity_1e5_m_per_s": 6.05, "resistivity_times_mean_free_path_1e-16_ohm_m2": 27.9, "lowest_plasma_frequency_eV": 2.21, "highest_plasma_frequency_eV": 3.85, "resistivity_times_mean_free_path_along_best_axis_1e-16_ohm_m2": 22.3, "resistivity_times_mean_free_path_along_worst_axis_1e-16_ohm_m2": 55.6}, "ground_state": {"method": "r²SCAN+rVV10", "program": "dft", "energy_above_hull_meV_per_atom": 26, "magnetic_order": "none"}, "notes_on_the_results": {"notes": ["The plasma frequency is 3.85 eV in the ab plane and 2.21 along c, with a root mean square of 3.40. On their own k-mesh, these sums have 0.34 states per eV and atom at the Fermi level.", "The resistivity times λ is 22.3 × 10⁻¹⁶ Ω m² in the ab plane and 55.6 along c, with a harmonic mean of 27.9."]}, "run_times": {"this_property": ["r²SCAN+rVV10 single point with band energies, 22 runs (10 atoms, 192 k-points): from 14 s (bands at 40 k-points) to 75 s (bands at 1,250 k-points) on 16 vCPUs (AMD EPYC), summing to 18 min.", "BoltzTraP2, band interpolation and Boltzmann transport, 5 runs (10 atoms, 6 bands): from 3 s (40 irreducible k-points) to 14 s (1,260 irreducible k-points) on 4 vCPUs (AMD EPYC), summing to 30 s.", "BoltzTraP2, band interpolation and Boltzmann transport, 2 runs (10 atoms, 6 bands): 55 s (3,230 irreducible k-points) and 7.4 min (8,748 irreducible k-points) on 32 vCPUs (AMD EPYC).", "Together these used 9.3 vCPU-hours."]}}